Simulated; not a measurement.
{"formula": "Sc2GeSe", "space_group": "R-3m", "property": "electric field gradients and quadrupole couplings", "method": {"name": "r²SCAN", "program": "dft", "known_error": "In our tests on 74 crystals, 83 quadrupole couplings of various elements lay typically 10% from the measured ones, and within 25% four times in five, though small ones can be far off."}, "notes": ["The gradients are for atoms at rest. Vzz is the tensor's principal value of largest size. A coupling is the size of eQVzz/h, for the isotope's tabulated quadrupole moment Q (Stone, IAEA, INDC(NDS)-0833, 2021)."], "caution": "Some of these results are doubtful; see the notes after them.", "structure": {"cell": {"a": 3.874, "c": 19.297}, "sites": [["Sc", "6c", 0, 0, 0.2547], ["Ge", "3a", 0, 0, 0], ["Se", "3b", 0, 0, 0.5]], "relaxed_in": "r²SCAN", "starting_structure": "a calculated one from the Alexandria database"}, "values": {"sites": {"Sc": {"Vzz_1e21_V_per_m2": 0.19, "asymmetry": 0.0, "Vzz_axis": "along c", "isotope": "45Sc", "quadrupole_coupling_size_MHz": 1.01, "highest_NQR_line_MHz": 0.217}, "Ge": {"Vzz_1e21_V_per_m2": -1.33, "asymmetry": 0.0, "isotope": "73Ge", "quadrupole_coupling_size_MHz": 6.31, "highest_NQR_line_MHz": 1.05}, "Se": {"Vzz_1e21_V_per_m2": -0.9, "asymmetry": 0.0}}}, "ground_state": {"method": "r²SCAN", "program": "dft", "energy_above_hull_meV_per_atom": 2, "magnetic_order": "none"}, "notes_on_the_results": {"notes": ["At Ge and Se, a coarser mesh of k-points may change the gradient by up to a quarter, or by 0.04 × 10²¹ V/m² where it is small."]}, "run_times": {"this_property": ["r²SCAN single point with electric field gradients, 2 runs (4 atoms): 7 s (5,324 k-points) and 16 s (13,500 k-points) on 16 vCPUs (AMD EPYC)."]}}